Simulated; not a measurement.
{"formula": "Ca4InO5", "space_group": "I4/m", "property": "relaxed structure and formation energy", "method": {"name": "r²SCAN", "program": "dft", "known_error": "On oxides and halides in our tests, it missed measured formation enthalpies by 0.07 eV per atom and volumes by 1% on average. Its competing phases and elements may have used any of our builds. Put on one zero, their energies agreed within 0.13 meV per atom in nine of ten, but about one magnetic run in fifty ended in another state."}, "notes": ["A learned potential took the relaxation's first steps, and DFT finished it. No distortion of lower symmetry was looked for, except any that an order of spins or orbitals brings, so the crystal may be unstable against one.", "The hull is built from a list of measured and predicted phases of these elements, in the same method. Most of those were relaxed by a learned potential and then loosely by DFT, which in a few left the potential's cell as it was.", "The states at the Fermi level are averaged over about 0.1 eV.", "A label such as O1 counts that element's sites, in the structure's order.", "The formation energy is relative to fcc Ca, tetragonal In and O₂ molecules.", "Our list of phases has no other structure of this formula, so none was compared."], "values": {"formation_energy_eV_per_atom": -2.765, "energy_above_hull_meV_per_atom": 124, "cohesive_energy_eV_per_atom": 5.26, "band_gap_eV": 0.0, "states_at_fermi_level_per_eV_per_atom": 0.09, "unenhanced_sommerfeld_coefficient_mJ_per_K2_per_mol_of_atoms": 0.21, "density_g_per_cm3": 4.2, "volume_Å3_per_atom": 14.03, "magnetic_order": "none", "dimensions_of_bonding": 3, "is_polar": false, "nearest_neighbours_Å": {"Ca–O": 2.37, "In–O": 2.39}, "neighbours": {"Ca": "6 O at 2.37 to 2.44 Å [CaO₆ octahedron, angles 88 to 95°]", "In": "6 O (2 at 2.39 and 4 at 2.50 Å) [InO₆ octahedron]", "O1": "2 In at 2.39 Å and 4 Ca at 2.44 Å", "O2": "5 Ca (1 at 2.37, 3 at 2.39 and 1 at 2.42 Å) and 1 In at 2.50 Å"}, "shortest_distances_of_other_pairs_Å": {"Ca–Ca": 3.37, "Ca–In": 3.4}, "lowest_mixture_of_other_formulas": [{"formula": "CaO", "space_group": "Fm-3m", "share_of_atoms": 0.733, "formation_energy_eV_per_atom": -3.219, "structure_is_from": "the Materials Project"}, {"formula": "CaIn2O4", "space_group": "Pnma", "share_of_atoms": 0.233, "formation_energy_eV_per_atom": -2.264, "structure_is_by_analogy": true}, {"formula": "In", "share_of_atoms": 0.033}], "energy_above_that_mixture_meV_per_atom": 124}, "structure": {"cell": {"a": 7.665, "c": 4.774}, "sites": [["Ca", "8h", 0.1988, 0.3969, 0], ["In", "2a", 0, 0, 0], ["O", "2b", 0, 0, 0.5], ["O", "8h", 0.1049, 0.6908, 0]], "relaxed_in": "r²SCAN", "before_relaxation": {"source": "a calculated one from the Alexandria database", "space_group": "I4/m", "cell": {"a": 7.749, "c": 4.815}, "sites": [["Ca", "8h", 0.1985, 0.3967, 0], ["In", "2a", 0, 0, 0], ["O", "2b", 0, 0, 0.5], ["O", "8h", 0.1055, 0.6898, 0]]}}, "notes_on_the_results": {"notes": ["Through its 6 O, Ca shares edges with 9 Ca and 3 In, and corners with 5 Ca (Ca–O–Ca 175 to 180°) and 1 In. Through its 6 O, In shares edges with 12 Ca, and corners with 4 Ca and 2 In (In–O–In 180°).", "No moments survive from a start with parallel spins."]}, "run_times": {"relaxation_and_ground_state": ["The learned potential PET-MAD, first guess at the structure, which DFT may not use (10 atoms): 9 s on 4 vCPUs (Intel Xeon).", "r²SCAN single point, 4 runs (10 atoms): from 6 s (180 k-points, light settings) to 19 s (768 k-points) on 4 vCPUs, summing to 42 s.", "r²SCAN relaxation (10 atoms, 256 k-points, 5 steps): 14 s on 4 vCPUs (Intel Xeon 6975P-C).", "r²SCAN single point with band energies (10 atoms, 320 k-points, bands at 201 k-points): 18 s on 4 vCPUs (AMD EPYC 9R45).", "Together these used 5.5 vCPU-minutes."]}}